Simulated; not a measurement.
{"formula": "Ni3AlO6", "space_group": "P-3m1", "property": "magnetic ground state among collinear orders", "method": {"name": "r²SCAN+U (U = 2.4 eV on Ni)", "program": "dft", "known_error": "On oxides and halides with a U in our tests, it told rightly whether a magnet has a net moment or is an antiferromagnet in 158 of 184, missed measured ordered moments by 0.3 μB on average, and gave an order to 10 of 11 that really have none. Its competing phases and elements may have used one too. Put on one zero, their energies agreed within 0.13 meV per atom in nine of ten, but about one magnetic run in fifty ended in another state."}, "notes": ["The moments are spins alone, and a site's is that within a sphere whose radius is about 0.4 of its atom's shortest bond.", "A label such as Ni1 counts that element's sites, in the structure's order.", "The polarisation is averaged over about 0.1 eV."], "caution": "Some of these results are doubtful; see the notes after them.", "values": {"magnetic_order": "ferromagnetic", "kind_of_order_is_decided_in_this_method": true, "net_moment_μB_per_formula_unit": 3.0, "magnetisation_T": 0.35, "site_moments_μB": {"Ni1": 1.67, "Ni2": 0.98, "Ni3": 1.04, "Ni4": 1.0, "O1": 0.17, "O2": 0.17, "O3": -0.26, "O5": 0.04, "O6": -0.28}, "spin_polarisation_at_fermi_level_percent": 100, "whole_band_gap_of_the_insulating_spin_eV": 3.04, "list_of_orders": [{"order": "parallel spins", "energy_meV_per_magnetic_atom": 0}, {"order": "spins opposed in none of the Ni4–Ni4 pairs at 2.79 Å, none of the Ni2–Ni4 pairs at 2.81 Å, all of the Ni1–Ni4 pairs at 2.87 Å and none of the Ni2–Ni3 pairs at 2.93 Å", "energy_meV_per_magnetic_atom": 6.0}, {"order": "spins opposed in none of the Ni4–Ni4 pairs at 2.79 Å, none of the Ni2–Ni4 pairs at 2.81 Å, none of the Ni1–Ni4 pairs at 2.87 Å and all of the Ni2–Ni3 pairs at 2.93 Å", "energy_meV_per_magnetic_atom": 7.1}]}, "structure": {"cell": {"a": 5.686, "c": 14.121}, "sites": [["Ni", "1a", 0, 0, 0], ["Ni", "2d", "1/3", "2/3", 0.3283], ["Ni", "3f", 0.5, 0, 0.5], ["Ni", "6i", 0.1695, 0.8305, 0.1654], ["Al", "2c", 0, 0, 0.3698], ["Al", "2d", "1/3", "2/3", 0.9474], ["O", "2c", 0, 0, 0.247], ["O", "2d", "1/3", "2/3", 0.0719], ["O", "2d", "1/3", "2/3", 0.5599], ["O", "6i", 0.1599, 0.8401, 0.9076], ["O", "6i", 0.173, 0.827, 0.4132], ["O", "6i", 0.4786, 0.5214, 0.2394]], "relaxed_in": "r²SCAN+U (U = 2.4 eV on Ni)", "starting_structure": "a calculated one from the Materials Project"}, "ground_state": {"method": "r²SCAN+U", "program": "dft", "energy_above_hull_meV_per_atom": 82}, "notes_on_the_results": {"notes": ["By their coarse meshes of k-points, the list's energies can be several meV off.", "This is the lowest state found from 14 collinear starts. The list's distances and energies, per Ni, are from rougher runs with fewer k-points, on the structure relaxed from parallel spins. With the two compared states relaxed and with the full k-points, the best other state lies 5.7 meV per Ni higher. The list leaves out further states, from +13.0 up.", "The Ni ions lie on a symmetry axis and, by a rough count from the net moment, may have their d level partly filled, and no run started from a Jahn–Teller distortion that alternates from ion to ion. So r²SCAN+U could have missed a gap that needs such a distortion, or an order of the orbitals or charges.", "The electrons with a U may settle in several states, and this is the lowest that a search found in this cell.", "It is a half-metal, with its gap in the minority spin.", "The crystal comes out as a metal with its U, which suits insulators: a U favours moments, and an order of charges or orbitals that would open a gap can be missed."]}}